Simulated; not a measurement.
{"formula": "RbInP2O7", "space_group": "P2_1/c", "property": "lattice thermal conductivity", "of": {"temperature_K": 600}, "method": {"name": "the phonons' Boltzmann equation with three-phonon, four-phonon and isotope scattering, and wave-like tunnelling between branches, on forces from r²SCAN", "program": "The DFT code, phono3py 4.13 and FourPhonon 1.3, with our own scripts for the force constants", "known_error": "In our tests near 300 K, some in PBEsol, crystals that were too anharmonic for this method or had imaginary modes came out at 0.3 to 4 times the measured value."}, "notes": ["An element's sites are numbered in the order in which the structure lists them.", "Wavevectors q are in the reciprocal axes of the conventional cell.", "The remaining notes are on the crystal's structure and ground state.", "The gap in r²SCAN is typically 20 to 30% too narrow, by our tests."], "caution": "Some of these results are doubtful; see the notes after them.", "structure": {"cell": {"a": 7.553, "b": 10.481, "c": 8.536, "beta": 105.56}, "sites": [["Rb", "4e", 0.1844, 0.1818, 0.0536], ["In", "4e", 0.2362, 0.5992, 0.2573], ["P", "4e", 0.1302, 0.5988, 0.8257], ["P", "4e", 0.4375, 0.6364, 0.6889], ["O", "4e", 0.0067, 0.0016, 0.2215], ["O", "4e", 0.0755, 0.731, 0.7539], ["O", "4e", 0.1371, 0.5913, 0.0022], ["O", "4e", 0.3232, 0.604, 0.5194], ["O", "4e", 0.335, 0.5687, 0.8109], ["O", "4e", 0.3697, 0.0805, 0.7672], ["O", "4e", 0.4528, 0.7217, 0.2302]], "relaxed_in": "r²SCAN", "starting_structure": "a measured one from the Crystallography Open Database"}, "values": {"conductivity_W_per_m_K": null}, "ground_state": {"method": "r²SCAN", "program": "dft", "energy_above_hull_meV_per_atom": 0, "magnetic_order": "none"}, "notes_on_the_results": {"notes": ["The conductivity isn't settled, since the calculation gives its phonons a mean width of 14.1% of their frequencies, which is too wide for the method, whose limit is 8%. That width may be the method's error, since the crystal has stiff bonds, with phonons up to 1263 cm⁻¹, and where such bonds swing, as in a molecular ion, this method can overstate four-phonon scattering. Without four-phonon scattering, whose calculated rates are unsure once they are so high, the mean width would be 6.7%. The fitted force constants give no imaginary phonon.", "The solution itself came to 0.74 W/(m K), as a mean over directions. That and the figures below may be far off, and count as no values. In our tests, crystals that were too anharmonic mostly came out at 0.4 to 0.9 times their measured conductivities, but CuI at 4 times. The force constants were fitted to the forces in 70 randomly displaced supercells, with Born charges found by perturbation theory with r²SCAN.", "By direction, the solution came to 0.68 W/(m K) along a, 0.67 along b and 0.87 along c.", "The heat capacity is 2.43 MJ/(m³ K). In displacements as large as classical thermal motion's, the cubic forces are 19% of the harmonic ones. The strongest bonds set that figure, which says little of a loosely held atom. Over all the modes, most of which carry little heat, the phonons' widths are on average 14.1% of their frequencies, and would be 6.7% without four-phonon scattering. Four-phonon collisions make 41% of the scattering of those that carry the heat.", "Half of the heat is carried by phonons below 75 cm⁻¹, and nine tenths below 586, in a spectrum that reaches 1263 and whose widest gap runs from 755 to 903. Half is carried by free paths of over 0.51 nm, in modes that hold 2.9% of the heat capacity. Half is carried by phonons that are faster than 1.7 km/s, and half by those that live longer than 0.40 ps. These medians follow whichever modes still carry the heat, so more scattering can raise them.", "By frequency, in steps of 200 cm⁻¹ from zero, the shares of the heat are 75, 8, 7, 1, 4 and 4%, with 1% above 1200. By branch, counted from the lowest at each wavevector, the first 6 carry 12, 14, 10, 9, 1 and 1%, and the other 126 together 53%.", "These are the 8 modes with the largest shares of the heat on this mesh of 125 wavevectors, each with its number of equivalent wavevectors, its frequency, speed and lifetime, and their joint share: branch 2 at q = (0, 0, 1/5), ×2, 21 cm⁻¹, 2.5 km/s, 6.6 ps, 4.8%; branch 3 at q = (0, 1/5, 0), ×2, 31 cm⁻¹, 4.3 km/s, 2.4 ps, 3.9%; branch 1 at q = (1/5, 0, 0), ×2, 23 cm⁻¹, 2.4 km/s, 5.0 ps, 3.7%; branch 4 at q = (1/5, 0, −1/5), ×2, 46 cm⁻¹, 3.9 km/s, 1.6 ps, 3.1%; branch 2 at q = (0, 1/5, 1/5), ×4, 30 cm⁻¹, 2.5 km/s, 2.2 ps, 2.6%; branch 1 at q = (1/5, 1/5, 0), ×4, 27 cm⁻¹, 2.2 km/s, 2.5 ps, 2.5%; branch 4 at q = (0, 1/5, 1/5), ×4, 50 cm⁻¹, 3.5 km/s, 0.83 ps, 2.0%; branch 2 at q = (0, 1/5, 0), ×2, 24 cm⁻¹, 3.6 km/s, 1.8 ps, 2.0%. The modes nearest Γ also stand for the longer waves that the mesh misses, so their shares, and those of the lowest frequencies, depend on the mesh. The four-phonon rates are sampled at random, so the lifetime and share of a mode that is scattered mostly that way can be far off.", "It would be 30% higher without four-phonon scattering, the same with one isotope of each element, and the same by relaxation times, which treat every collision as resisting the flow. Tunnelling between modes gives 78% of it, or 0.58 W/(m K), which is left out of the shares of the heat above. Our own correction for the longest sound waves, which phono3py's mesh samples poorly, gives 3% of the conductivity. In grains of 100 nm, whose walls scatter every phonon, it is 0.73 W/(m K), or 99% as much. That includes 0.58 W/(m K) of tunnelling, which was calculated again with the walls' scattering added to the modes' widths. Of the heat in those grains, tunnelling aside, half is carried below 81 cm⁻¹ and nine tenths below 623, and the lowest three branches carry 35%. With tunnelling, the conductivity within such a grain is 0.68 W/(m K) along a, 0.67 along b and 0.87 along c. Tunnelling isn't calculated again for the mean values without four-phonon scattering and with one isotope of each element, but is held at 0.58 W/(m K).", "By the fitted force constants, the lowest optical mode at Γ is 36 cm⁻¹, with 70% of its kinetic energy on O (33% on O3 and 13% on O6), 18% on Rb and 11% on P; and the lowest mode of the waves that double the cell, at q = (0, 1/2, 0), is 37 cm⁻¹, with 33% of its kinetic energy on O, 27% on In, 26% on Rb and 14% on P. Under 40 cm⁻¹ the fit can be off by tens of cm⁻¹, and can hide a weak instability. A mode can be low because its atoms are heavy, so these shares needn't show which atom is held most loosely.", "At 600 K its phonons are strongly damped. Heat then also shifts their frequencies, which is left out, and can change the value by a third or more. The widths and the four-phonon share may be too high, and the conductivity too low, since the crystal has stiff bonds, with phonons up to 1263 cm⁻¹, and where such bonds swing, as in a molecular ion, this method can overstate four-phonon scattering.", "A separate calculation of its harmonic spectrum, by frozen waves, found no imaginary mode at its own wavevectors."]}, "run_times": {"this_property": ["Drawing of randomly displaced supercells: 5 s on 4 vCPUs (Intel Xeon).", "r²SCAN single point, 74 runs: from 9 s (132 atoms, 2 k-points) to 1.7 min (220 atoms, 4 k-points) on 16 vCPUs, summing to 38 min.", "r²SCAN DFPT permittivity and Born charges with their ground state (44 atoms, 20 k-points, further k-points of its own for the field's response): 60 s on 16 vCPUs (Intel Xeon).", "phono3py and FourPhonon, phonon Boltzmann transport with three-phonon scattering and randomly sampled four-phonon processes, after a fit of force constants to given forces (44 atoms, 125 three-phonon q-points): 20 min on 16 vCPUs (Intel Xeon).", "Together these used 16 vCPU-hours."]}}